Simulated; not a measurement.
{"formula": "La3YSb2", "space_group": "Ibam", "property": "a calculation that gave no result", "of": {"calculation": "magnetocrystalline anisotropy", "settings": {"functional": "r2SCAN", "self-consistent": false}}, "method": {"name": "magnetocrystalline anisotropy, for the crystal as relaxed in r²SCAN+rVV10", "program": "dft"}, "caution": "The crystal's structure or ground state is in some doubt; see the notes after the results.", "structure": {"cell": {"a": 6.55, "b": 18.087, "c": 6.486}, "sites": [["La", "4a", 0, 0, 0.25], ["La", "8j", 0.2483, 0.1798, 0], ["Y", "4b", 0.5, 0, 0.25], ["Sb", "8j", 0.241, 0.3668, 0]], "relaxed_in": "r²SCAN+rVV10", "starting_structure": "a calculated one from the Alexandria database"}, "ground_state": {"method": "r²SCAN+rVV10", "program": "dft", "energy_above_hull_meV_per_atom": 30, "magnetic_order": "ferromagnetic", "kind_of_order_is_decided_in_this_method": false}, "notes_on_the_results": {"notes": ["The anisotropy is not settled, since the spins' response to spin–orbit coupling could not be solved.", "The remaining notes are on the crystal's structure and ground state.", "The magnetic order is undecided, since the lowest states are too close to rank with confidence. DFT often gives a metal weak moments that the real one lacks, so this one's may not be real."]}, "run_times": {"this_calculation": ["r²SCAN single point with force-theorem magnetic anisotropy, stopped by an error (12 atoms, 128 k-points, spin-polarised): 55 s on 16 vCPUs (AMD EPYC)."]}}